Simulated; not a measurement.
{"formula": "La10Se19", "space_group": "P4_2/n", "property": "point defect", "of": {"defect": "As on Se's site", "site": ["Se", "8g", 0.0708, 0.6145, 0.7492]}, "method": {"name": "HSE06 supercell at one k-point, with the atoms held where r²SCAN+rVV10 left them after a search in PBEsol, and corrected for its size", "program": "VASP 6.6.1, with our DFT code for the band gap and the permittivities, and pydefect 0.10.1 for the correction"}, "notes": ["Only the nearest neighbours are listed, so longer bonds may be left out."], "caution": "Some of these results are doubtful; see the notes after them.", "values": {"host_band_gap_eV": 1.05}, "structure": {"origin_choice": 2, "cell": {"a": 9.462, "c": 17.107}, "sites": [["La", "4e", 0.75, 0.25, 0.1153], ["La", "8g", 0.043, 0.1528, 0.3795], ["La", "8g", 0.0543, 0.1482, 0.8964], ["Se", "2a", 0.25, 0.25, 0.25], ["Se", "4e", 0.75, 0.25, 0.4341], ["Se", "8g", 0.028, 0.6786, 0.2504], ["Se", "8g", 0.0486, 0.1522, 0.0736], ["Se", "8g", 0.0525, 0.1488, 0.5631], ["Se", "8g", 0.0708, 0.6145, 0.7492]], "relaxed_in": "r²SCAN+rVV10", "starting_structure": "a calculated one from the Materials Project"}, "ground_state": {"method": "r²SCAN+rVV10", "program": "our DFT code", "energy_above_hull_meV_per_atom": 0, "magnetic_order": "none"}, "notes_on_the_results": {"notes": ["Charges from +1 to −1 were calculated, in a supercell of 58 atoms whose images lie 9.5 Å apart. There, at one mean-value k-point, away from Γ, VASP relaxed eleven defect structures with PBEsol, and then, with r²SCAN+rVV10, the best at each charge that the defect held. A relaxation stops, often at its first step in the second functional, once it is predicted to gain under 4 meV more in the first or 8 meV in the second, and that gain is counted. One that runs out of steps may have up to 50 meV left. The size correction (after Kumagai and Oba) uses a static permittivity of 16 to 29 by axis. Of three sites it is on the one that is lowest at a charge of −1, by 1.11 and 1.61 eV in PBEsol. Its other charges were started only there, and on another site its levels may differ. Of the six sites that Se has, only three were calculated.", "VASP then ran HSE06 on two of the defect's structures and on the perfect cell, with the atoms held. Those are the states that were stable in r²SCAN or might become so, and the hybrid hasn't tested any other charge. The valence-band top is the perfect cell's highest level, moved by r²SCAN's step from its k-point to the true top, and the gap of 1.0 eV is HSE06's by our DFT code.", "As the Fermi level rises through the gap, the defect's charge seems to go from +1 to −1. (+1/−1) isn't settled: at a charge of 0, the search for a trapped hole found only one that has at most a quarter of its orbital on any one atom, and whose depth this method can't give. Such a carrier can still be a small polaron that one atom shares with its neighbours. By r²SCAN or r²SCAN+rVV10, with the self-interaction taken out, most that we examined had over two thirds of their orbital on seven atoms. Whatever that state's energy, the charges +1 and −1 cross 0.43 eV above the valence-band top and 0.62 eV below the conduction-band bottom, so the acceptor level is at least that deep. The charge of +1 may not be stable at all, since the state at a charge of 0 may lie lower.", "Counting from the valence-band top, the study from r²SCAN+rVV10's energies, in the same gap, has (+1/−1) unsettled at 0.30 eV.", "At a charge of −1, it has 2 Se at 2.47 Å and 1 La at 3.05 Å, where Se had 2 Se at 2.51 to 2.93 Å and 1 La at 3.05 Å. At a charge of +1, it has 2 Se at 2.44 Å, where Se had 2 Se at 2.51 to 2.93 Å and 1 La at 3.05 Å (of which 1 La is now 3.28 Å away and 1 Se is now 3.40 Å away), and lies 0.5 Å off the site.", "Much of the conduction-band bottom lies on La, whose 4f levels r²SCAN+rVV10 misplaces, so the defect's levels are less sure than usual.", "The remaining notes are on the crystal's structure and ground state.", "At its size, the gap in r²SCAN+rVV10 is typically 20 to 40% too narrow, by our tests, and can be under half the real one."], "on_the_method": {"known_error": "Only two deep acceptors' levels were checked, which were 0.06 and 0.13 eV deeper than measured."}}, "run_times": {"this_property": ["Our DFT code, r²SCAN single point, 2 runs (58 atoms): 16 s (8 k-points) and 30 s (36 k-points) on 16 vCPUs (AMD EPYC).", "Our DFT code, r²SCAN single point with band energies, 6 runs (58 atoms, 18 k-points): from 30 s (bands at 4 k-points) to 71 s (bands at 25 k-points) on 16 vCPUs, summing to 5.2 min.", "Our DFT code, HSE06 single point with band energies (58 atoms, 4 k-points, bands at 2 k-points): 34 min on 32 vCPUs (AMD EPYC).", "Our DFT code, r²SCAN DFPT Γ-point phonons, permittivity and Born charges with their ground state (58 atoms, 18 k-points, further k-points of its own for the field's response): 15 min on 16 vCPUs (AMD EPYC).", "pydefect, finite-size charge corrections, 22 runs: 2 to 4 s each on 4 vCPUs, summing to 63 s.", "Its runs, timed or not, include those on the perfect crystal, and the semilocal search for the defect's structures."]}}